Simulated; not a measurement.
{"material": "amorphous SiO₂/largely crystalline HfO₂ with an oxide layer of 50% Al and 50% Mg, at 3.6×10¹⁴ cations/cm²", "family": "thinner and thicker dipole layers between amorphous silica and largely crystalline hafnia", "design": {"dopant": "Mg", "codopant": "Al", "share": 50, "cations": 4}, "added_cations_1e14_per_cm2": {"Al": 1.81, "Mg": 1.81}, "method": "Learned potentials made this structure. NEP89 quenched the two films, and PET-MAD relaxed them, and then, with every mass set to 25 u, melted the middle of the stack at 5000 K, held it at 3200 K for 4.5 ps, cooled it to 1400 K in 9 ps and then to 100 K, and relaxed it. r²SCAN at 500 eV (PAW, Γ point, dipole correction) then relaxed it for up to 12 steps, towards 0.12 eV/Å. Atoms tagged 0 stayed where the potentials put them, and those tagged 2 moved as one body. The undoped stacks' and crystalline oxides' values were calculated beforehand in the DFT code, with the same PAW files. A threshold shift is the vacuum step of a blank, which is the same stack with a layer of HfO₂, less this stack's. The blank's layer has as many cations as this one. What HSE06 adds to the blank is taken from a blank with eight. No cell was tested for whether bonds still join the silica to the hafnia.", "check_against_measurements": "At this dose the method failed its check. With La, Al and Y, mean shifts from the blank were 0.165 V off, where predicting no shift gives 0.166, though the three came out in the measured order. From the stack with no layer, which wasn't the check's zero, they were 0.05 V off. The measured values were interpolated or scaled from other doses, and the other elements and quantities are unchecked at this one. Measured with Al alone, in other stacks: +40 mV for each 10¹⁴/cm² (Suarez-Segovia et al., IEEE Electron Device Letters), and +0.12 V for 0.56 nm of its oxide (Zheng et al., IEEE Transactions on Electron Devices, 2022). Measured with Mg alone, in other stacks: −0.2 V (Ritzenthaler et al., ICICDT 2015) and −0.5 V (Sato et al., VLSI Symposium 2008), both at unknown doses.", "limits": "There is no silicon channel, gate metal or fixed charge, and the layer was put at the interface by hand. The potentials have no explicit long-range electrostatics. PET-MAD's energies favour large dipoles more than r²SCAN's do, so it probably exaggerates differences between layers. The slab's free faces can set its gap. The melt's height is fixed by an assumed volume for each oxide, which the added thickness mostly repeats.", "note": "This is one small glass. Its step scatters from glass to glass by 0.6 to 1.2 V, depending on the layer, so only the mean of many is a prediction. A state's shares are as the DFT code divides it among the atoms, and another division would give other shares.", "zero_of_the_shifts": "The blank only adds HfO₂ to HfO₂, which should shift nothing, yet its vacuum step lies 0.21 ± 0.05 V from that of the stack with no layer, for an unknown cause. So the zero of these shifts is unsure by about that much, and those from the blank were mostly more negative than the measured ones. This layer's mean shift is negative from the blank and positive from the stack with no layer, so the calculation doesn't show which way it moves a threshold.", "threshold_shift_of_all_cells_V": {"mean": -0.054, "standard_error": 0.075, "cells": 126, "mean_from_the_stack_with_no_layer": 0.156}, "r2SCAN": {"vacuum_step_hafnia_less_silica_eV": -0.284, "slab_gap_eV": 3.885, "highest_filled_state_shares": {"Si": 0.0, "O": 0.93, "Hf": 0.04, "Al": 0.0, "Mg": 0.03}, "lowest_empty_state_shares": {"Si": 0.32, "O": 0.65, "Hf": 0.01, "Al": 0.02, "Mg": 0.0}, "threshold_shift_V": -1.275, "largest_force_left_eV_per_angstrom": 0.097, "dopants": {"Al": {"effective_coordination_number": 3.62, "oxygen_bond_angstrom": 1.737, "share_of_its_oxygens_on_Si": 1.0, "share_of_its_oxygens_on_Hf": 0.12}, "Mg": {"effective_coordination_number": 4.3, "oxygen_bond_angstrom": 2.028, "share_of_its_oxygens_on_Si": 0.0, "share_of_its_oxygens_on_Hf": 1.0}}, "Si_O_Si_bridges": 41, "oxygens_on_one_Si": 14, "O_O_bonds": 0}, "structure_from_the_learned_potentials": {"cell_angstrom": [10.5, 10.5, 27.0], "elements": "Si O Si O Si O Si Si O O O Si O Si O O O Si O O O O Si O Si O O O O Si O O O O O O Si Si Si Si Si O O O O O Si O O O O O O O O O Si O O O Si Si O O O Si O Si O O Si Si O O Hf Hf O O Hf O Hf O O O O Hf Hf O Hf O Hf O O Hf O O O O O Hf O Hf O O O O Hf O O O O Hf O O Hf O O Hf Hf O O Hf O Hf Hf O Hf O O O Hf O O O Hf O O O O O O Hf Hf O Al O O Mg O O Mg Al O", "tags": "010100001111110111111101100110010010111010000111100000100001010011010010121221122121122112221112211121211111221211112211122212121221221222121222111111111", "positions_angstrom": [[3.743, 9.258, 7.146], [7.054, 3.763, 12.983], [0.996, 9.025, 6.305], [3.518, 2.049, 10.867], [5.669, 6.847, 7.312], [3.729, 0.395, 7.36], [1.188, 6.043, 5.985], [9.689, 3.949, 5.754], [9.687, 1.523, 14.465], [3.96, 6.236, 11.394], [9.27, 4.175, 11.871], [7.886, 1.599, 9.902], [1.837, 6.914, 9.738], [0.185, 2.231, 9.131], [6.398, 7.084, 8.737], [8.928, 6.39, 13.404], [5.906, 6.433, 13.225], [8.342, 9.415, 11.313], [0.125, 4.057, 9.53], [9.491, 1.857, 10.186], [7.603, 0.241, 10.768], [1.053, 2.533, 11.438], [3.985, 4.706, 6.107], [9.101, 3.197, 16.163], [2.372, 1.881, 12.069], [5.349, 4.508, 5.181], [6.988, 3.467, 7.015], [7.259, 3.032, 10.432], [1.961, 0.337, 12.366], [10.188, 5.199, 8.42], [9.614, 4.097, 7.381], [9.795, 9.895, 12.041], [8.946, 6.193, 8.704], [3.477, 3.138, 6.345], [3.06, 4.447, 9.676], [4.702, 2.614, 8.427], [2.831, 3.876, 14.482], [4.313, 6.365, 13.014], [3.314, 2.854, 9.464], [4.295, 1.884, 7.042], [7.726, 4.113, 11.579], [2.595, 9.152, 5.997], [4.532, 5.652, 7.357], [8.241, 4.316, 5.049], [0.747, 9.041, 7.915], [1.815, 2.208, 8.846], [2.624, 5.755, 10.622], [8.355, 8.231, 10.178], [1.517, 5.308, 11.688], [8.18, 1.117, 6.01], [0.695, 7.567, 5.638], [9.844, 1.242, 8.02], [0.072, 10.287, 5.816], [0.232, 5.026, 5.168], [1.247, 9.366, 10.368], [2.716, 5.594, 5.582], [6.854, 4.629, 5.863], [5.634, 1.477, 6.23], [7.288, 1.22, 8.421], [3.549, 7.052, 15.978], [9.772, 1.103, 6.368], [9.418, 6.874, 14.831], [5.046, 8.304, 6.81], [3.22, 8.6, 8.539], [7.462, 5.848, 11.0], [7.749, 6.822, 9.618], [6.85, 6.189, 6.373], [1.726, 8.436, 9.143], [0.929, 5.877, 7.596], [10.278, 2.436, 5.57], [1.005, 9.588, 11.956], [7.044, 1.832, 6.925], [1.063, 2.809, 17.082], [2.877, 3.134, 19.939], [2.797, 10.005, 17.762], [1.628, 6.626, 21.525], [5.731, 4.88, 21.949], [6.801, 4.792, 17.935], [7.339, 9.959, 17.8], [0.482, 4.877, 21.951], [1.629, 3.128, 21.525], [9.319, 1.625, 18.274], [8.126, 3.127, 19.939], [8.764, 10.397, 16.41], [6.651, 1.37, 18.231], [9.54, 8.376, 20.421], [6.878, 3.128, 21.526], [0.49, 7.066, 15.367], [7.744, 3.017, 17.827], [0.484, 8.377, 21.945], [4.291, 8.38, 20.421], [5.406, 10.13, 20.136], [9.452, 4.875, 18.295], [10.28, 1.398, 16.491], [3.568, 3.314, 15.852], [0.484, 1.378, 21.948], [8.125, 6.631, 19.938], [4.073, 4.906, 18.325], [3.726, 7.782, 13.501], [8.962, 10.122, 14.209], [2.925, 4.882, 21.897], [0.114, 4.624, 16.5], [0.154, 6.625, 20.136], [7.652, 8.688, 12.582], [4.07, 8.435, 18.298], [6.634, 2.681, 15.971], [7.823, 2.56, 14.448], [1.58, 8.133, 17.617], [0.156, 3.128, 20.135], [2.875, 10.128, 19.937], [1.237, 8.383, 12.938], [9.541, 4.876, 20.422], [3.677, 5.079, 13.786], [0.888, 0.03, 17.523], [2.284, 8.256, 14.73], [8.772, 8.302, 15.202], [8.176, 1.382, 21.897], [1.627, 10.127, 21.522], [3.006, 6.623, 17.812], [5.849, 10.14, 16.522], [7.366, 0.74, 13.9], [9.541, 1.379, 20.421], [5.733, 1.378, 21.95], [6.877, 6.629, 21.524], [10.409, 8.818, 16.774], [2.926, 8.378, 21.896], [7.88, 6.37, 17.866], [2.925, 1.38, 21.89], [6.689, 7.923, 17.473], [8.172, 4.88, 21.894], [4.291, 4.88, 20.422], [0.434, 9.83, 15.068], [8.176, 8.379, 21.897], [8.125, 10.13, 19.94], [2.887, 3.357, 17.75], [5.405, 3.129, 20.137], [2.876, 6.629, 19.938], [5.734, 8.381, 21.948], [3.72, 1.409, 18.03], [0.152, 10.127, 20.135], [8.899, 5.88, 16.021], [4.293, 1.378, 20.419], [6.879, 10.129, 21.526], [5.404, 6.63, 20.134], [0.374, 4.096, 11.398], [9.151, 8.33, 18.255], [3.201, 9.676, 15.837], [5.032, 8.408, 16.409], [2.837, 2.609, 13.421], [1.66, 5.156, 17.621], [5.291, 1.47, 16.68], [7.43, 6.909, 12.686], [1.306, 4.335, 14.848]]}, "structure_after_r2SCAN": {"cell_angstrom": [10.5, 10.5, 27.0], "elements": "Si O Si O Si O Si Si O O O Si O Si O O O Si O O O O Si O Si O O O O Si O O O O O O Si Si Si Si Si O O O O O Si O O O O O O O O O Si O O O Si Si O O O Si O Si O O Si Si O O Hf Hf O O Hf O Hf O O O O Hf Hf O Hf O Hf O O Hf O O O O O Hf O Hf O O O O Hf O O O O Hf O O Hf O O Hf Hf O O Hf O Hf Hf O Hf O O O Hf O O O Hf O O O O O O Hf Hf O Al O O Mg O O Mg Al O", "tags": "010100001111110111111101100110010010111010000111100000100001010011010010121221122121122112221112211121211111221211112211122212121221221222121222111111111", "positions_angstrom": [[3.743, 9.258, 7.146], [6.823, 3.943, 12.856], [0.996, 9.025, 6.305], [3.44, 2.046, 10.823], [5.669, 6.847, 7.312], [3.729, 0.395, 7.36], [1.188, 6.043, 5.985], [9.689, 3.949, 5.754], [9.405, 1.647, 14.334], [3.856, 6.273, 11.366], [9.156, 4.136, 11.888], [7.8, 1.663, 9.893], [1.763, 6.928, 9.74], [0.194, 2.221, 9.217], [6.398, 7.084, 8.737], [8.741, 6.481, 13.267], [5.721, 6.595, 13.205], [8.229, 9.483, 11.208], [0.074, 4.072, 9.535], [9.384, 1.888, 10.157], [7.455, 0.311, 10.742], [0.942, 2.476, 11.153], [3.985, 4.706, 6.107], [8.775, 3.358, 16.006], [2.242, 1.889, 11.953], [5.349, 4.508, 5.181], [6.988, 3.467, 7.015], [7.179, 3.119, 10.356], [1.804, 0.378, 12.341], [10.188, 5.199, 8.42], [9.614, 4.097, 7.381], [9.666, 9.986, 11.902], [8.946, 6.193, 8.704], [3.477, 3.138, 6.345], [3.033, 4.462, 9.638], [4.702, 2.614, 8.427], [2.578, 3.988, 14.38], [4.13, 6.47, 12.992], [3.274, 2.867, 9.417], [4.295, 1.884, 7.042], [7.617, 4.205, 11.508], [2.595, 9.152, 5.997], [4.532, 5.652, 7.357], [8.241, 4.316, 5.049], [0.747, 9.041, 7.915], [1.809, 2.25, 8.749], [2.55, 5.741, 10.596], [8.323, 8.295, 10.088], [1.446, 5.236, 11.643], [8.18, 1.117, 6.01], [0.695, 7.567, 5.638], [9.844, 1.242, 8.02], [0.072, 10.287, 5.816], [0.232, 5.026, 5.168], [1.22, 9.422, 10.328], [2.716, 5.594, 5.582], [6.854, 4.629, 5.863], [5.634, 1.477, 6.23], [7.288, 1.22, 8.421], [3.254, 7.168, 15.857], [9.772, 1.103, 6.368], [9.125, 6.994, 14.715], [5.046, 8.304, 6.81], [3.22, 8.6, 8.539], [7.402, 5.911, 10.95], [7.757, 6.858, 9.585], [6.85, 6.189, 6.373], [1.717, 8.452, 9.147], [0.929, 5.877, 7.596], [10.278, 2.436, 5.57], [0.845, 9.634, 11.891], [7.044, 1.832, 6.925], [0.706, 2.979, 16.957], [2.489, 3.294, 19.782], [2.451, 10.16, 17.618], [1.24, 6.786, 21.368], [5.343, 5.04, 21.792], [6.438, 4.98, 17.759], [6.994, 10.18, 17.646], [0.093, 5.037, 21.795], [1.24, 3.288, 21.368], [8.92, 1.747, 18.111], [7.738, 3.288, 19.783], [8.437, 10.536, 16.227], [6.272, 1.577, 18.067], [9.152, 8.536, 20.264], [6.49, 3.288, 21.369], [0.174, 7.131, 15.29], [7.378, 3.213, 17.666], [0.096, 8.537, 21.789], [3.902, 8.54, 20.264], [5.017, 10.29, 19.979], [9.086, 5.026, 18.131], [9.93, 1.569, 16.378], [3.268, 3.342, 15.736], [0.095, 1.539, 21.791], [7.737, 6.791, 19.782], [3.719, 5.046, 18.161], [3.474, 7.872, 13.42], [8.655, 10.259, 14.088], [2.536, 5.042, 21.741], [-0.216, 4.799, 16.361], [-0.234, 6.785, 19.979], [7.492, 8.78, 12.458], [3.721, 8.593, 18.145], [6.316, 2.839, 15.794], [7.539, 2.703, 14.311], [1.265, 8.289, 17.423], [-0.232, 3.289, 19.978], [2.487, 10.288, 19.781], [1.008, 8.388, 12.825], [9.153, 5.036, 20.265], [3.513, 5.165, 13.755], [0.543, 0.182, 17.35], [1.993, 8.349, 14.646], [8.456, 8.416, 15.046], [7.787, 1.542, 21.74], [1.239, 10.287, 21.366], [2.676, 6.768, 17.68], [5.517, 10.343, 16.363], [7.082, 0.893, 13.731], [9.153, 1.539, 20.265], [5.345, 1.538, 21.794], [6.489, 6.789, 21.367], [10.076, 8.962, 16.633], [2.537, 8.538, 21.739], [7.518, 6.555, 17.708], [2.537, 1.54, 21.734], [6.352, 8.126, 17.327], [7.784, 5.04, 21.737], [3.902, 5.04, 20.265], [0.137, 9.867, 14.881], [7.788, 8.539, 21.741], [7.737, 10.29, 19.783], [2.524, 3.501, 17.628], [5.016, 3.289, 19.98], [2.488, 6.789, 19.782], [5.346, 8.541, 21.791], [3.355, 1.555, 17.9], [-0.236, 10.288, 19.979], [8.535, 6.014, 15.871], [3.905, 1.538, 20.263], [6.491, 10.289, 21.37], [5.016, 6.791, 19.977], [0.256, 4.069, 11.379], [8.814, 8.48, 18.1], [2.9, 9.809, 15.699], [4.705, 8.602, 16.263], [2.538, 2.76, 13.261], [1.313, 5.312, 17.497], [4.911, 1.674, 16.493], [7.234, 7.014, 12.613], [1.06, 4.47, 14.727]]}, "run_times": ["melt and quench of 2 cells with the learned potential PET-MAD, 64 runs (153 atoms): 1,910 to 5,342 s each on 4 vCPUs (AMD EPYC, Intel Xeon).", "r²SCAN relaxation, 128 runs (153 atoms): 105 to 599 s each on 16 vCPUs (AMD EPYC, Intel Xeon).", "HSE06 single point, 3 runs (153 atoms): 315 to 392 s each on 16 vCPUs (AMD EPYC)."]}